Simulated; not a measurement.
{"formula": "PrMg12", "space_group": "I4/mmm", "property": "optical response and colour of a metal", "method": {"name": "r²SCAN", "program": "our DFT code", "known_error": "In our tests on 21 metals, its reflectance near 633 nm missed the measured one by 4 percentage points in the median, but by 19 to 28 in copper, TiN and AuAl₂, and in an earlier test by 38 in VN."}, "notes": ["The spectrum is that of independent particles, without local fields or spin–orbit coupling. The free electrons' damping isn't calculated, but taken as 0.1 eV. The transitions between bands are smeared by 0.1 eV, and their lifetimes, which would smooth peaks and dips, are left out.", "A reflectance is a flat surface's at normal incidence, and the colour is that of its mirror reflection in daylight. They and ε are means over polarisations. The film is free-standing and has that mean ε, and the sunlight is AM1.5G. The sphere is far smaller than the wavelength, and a value for a range is a mean over photon energy.", "The 4f electrons of Pr are held in the core, so every transition from or to them is missing.", "The lowest plasmon is taken as the first energy at which ε₁ rises through zero with an ε₂ under 2, or under 5 if that zero is sharp. The strongest peak of energy loss can lie far higher. Over 8 eV ε₁ often grazes zero, so the plasmon can be many eV wide, and another zero could have counted. Its energy hasn't been tested against measurement.", "The remaining notes are on the crystal's structure and ground state.", "Pr is calculated as trivalent, with its 4f electrons held in the core, so their moment and levels are left out. Its PAW file is pslibrary's, regenerated with an added f projector that was set by agreement with VASP."], "values": {"unscreened_plasma_energy_of_free_electrons_eV": 4.25, "least_unscreened_plasma_energy_over_polarisations_eV": 3.52, "polarisation_of_plasmon_and_onset": "along c", "lowest_plasmon_eV": 10.98, "interband_onset_eV": null, "reflectance_percent": {"450 nm": 80, "550 nm": 78, "633 nm": 79, "650 nm": 78}, "permittivity_at_633_nm": {"ε1": -26, "ε2": 25}, "interband_ε2": {"0.5 eV": 88, "0.75 eV": 64, "1 eV": 50, "1.25 eV": 52, "1.5 eV": 47, "2 eV": 23, "3 eV": 6.2, "5 eV": 1.1}, "plasmonic_quality_−ε1/ε2_at_633_nm": 1.1, "colour_CIELAB": {"L*": 91, "a*": 1, "b*": -2, "C*": 2}, "sunlight_absorbed_by_an_opaque_piece_percent": 24, "daylight_through_a_10_nm_film_percent": 17, "width_of_hyperbolic_range_eV": 0.0, "absorption_of_a_small_sphere_in_water_um2_per_um3": {"400 to 700 nm": 8.8, "700 to 1350 nm": 2.8}, "mean_interband_ε2_from_800_to_2500_nm": 59}, "structure": {"cell": {"a": 10.28, "c": 5.896}, "sites": [["Pr", "2a", 0, 0, 0], ["Mg", "8f", 0.25, 0.25, 0.25], ["Mg", "8i", 0.352, 0, 0], ["Mg", "8j", 0.2867, 0.5, 0]], "relaxed_in": "r²SCAN", "starting_structure": "a measured one from the Crystallography Open Database"}, "ground_state": {"method": "r²SCAN", "program": "our DFT code", "energy_above_hull_meV_per_atom": 0, "magnetic_order_without_4f_moments": "none"}, "notes_on_the_results": {"notes": ["The free electrons' plasma energy is 4.25 eV (3.5 across c and 5.4 along c). The plasmon is given for light polarised along c, where the crystal conducts best. With the transitions between bands, the lowest plasmon lies at 10.98 eV, where that polarisation's ε₁ rises through zero and ε₂, with the free electrons' part, is 0.08.", "For light polarised along c, the ε₂ of the transitions between bands is already over 1 at 0.3 eV, the lowest energy that is looked at, so no onset is given. A clear window, in which it stays under 1 just above the plasmon, is looked for only where the plasmon lies under 5 eV.", "At 633 nm, depending on the polarisation, it reflects 79% across c and 77% along c, a contrast of 2 points.", "The absorption of a small sphere of it in water has no strong, clear peak between 0.5 and 5 eV, but rises to 309 μm² per μm³ by 5 eV. The sphere's plasmon needs ε₁ near −3.5 and a small ε₂.", "From 0.47 eV to 0.52 eV, ε₁ is negative for one polarisation and positive for another. But to count as hyperbolic it has to be larger in size than ε₂ in both, and no such range is 0.05 eV wide. Within that stretch it comes nearest at 0.50 eV, where ε is 1.1 + 115i across c and −110 + 76i along c."]}, "run_times": {"this_property": ["Our DFT code, r²SCAN single point with independent-particle optics (13 atoms, 180 k-points, 92 empty bands): 21 min on 4 vCPUs (AMD EPYC)."]}}